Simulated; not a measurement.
{"material": "amorphous Ba₀.₅Ta₀.₅O₁.₂₇N₀.₃₂ on 4H-SiC", "family": "amorphous insulators on GaN and silicon carbide", "design": {"channel": "4H-SiC", "host": "Ba", "guest": "Ta", "share": 0.5, "nitrogen": 0.2}, "what": "one periodic stack of amorphous Ba₀.₅Ta₀.₅O₁.₂₇N₀.₃₂ and 4H-SiC(0001), with two interfaces", "formula": "Ba17Ta17C120H24N13O52Si120", "method": "Quenched from the melt with the learned potential PET-MAD, and partly relaxed in r²SCAN with the channel's inner planes held. The barriers use this stack's line-up, HSE06 edges for the channel, and dielectric-dependent PBE0 edges for the vibrating glass. The channel is two mirrored halves, whose backs are capped with hydrogen and face each other across a gap.", "check_against_measurements": {"summary": "Barriers for holes were compared with 18 photoemission values from three groups, mostly of simple oxides on GaN. A change of insulator within one group's values was 0.63 eV off, against 1.03 eV for predicting no change, but among the metal oxides alone it was hardly better than predicting no change. Barriers for electrons failed the same check (1.6 eV off, no better than no change), and oxynitrides, the interface's own dipole and the other properties are unchecked.", "properties": {"barrier for holes": {"bar": "missed, with an error in a change of 0.63 eV, where 0.5 was allowed and predicting no change gives 1.03", "least_change_taken_as_resolved": "0.65 eV"}}, "failed": {"barrier for electrons": "an error in a change of 1.63 eV, against a bar of 0.50 and 1.60 for predicting no change"}}, "known_limit": "Against 12 measured cases on GaN and SiC, ten of this method's conduction edges were within about 0.8 eV, as often high as low. MgO's was about 3 eV too low, and that of an oxide of Al and Ti 1.5 eV too high. So a change in the barrier for electrons between insulators was no better than predicting none.", "caveats": ["By our own rule, a cell is partly crystallised if its cations' strongest Bragg peak is over half a perfect crystal's. Glassy ones have 0.15 to 0.4 of it, and some lie between.", "The hybrid's gaps of these glasses can miss those of real films by about 2 eV either way. Silica's is 9.9 eV against a measured 8.9 (Afanas'ev and Stesmans, 2000), and MgO's barriers on GaN are 2.3 eV for holes and 0.1 for electrons, against a measured 1.2 and 2.8 (Supardan and colleagues, 2019)."], "quench_ps": 13.8, "partly_crystallised": false, "strongest_bragg_peak_of_the_cations": 0.431, "barriers_ev": {"electrons": 0.647, "holes": 1.292}, "r2scan_gap_at_one_k_point_ev": 1.451, "largest_force_left_ev_angstrom": 0.633, "structure_from_learned_potential": {"lattice_angstrom": [[9.228, 5.328, 0.0], [-9.228, 5.328, 0.0], [0.0, 0.0, 47.942]], "sites_fractional": [["Si", 0.0014, 0.4982, 0.5621], ["Si", 0.163, 0.8356, 0.5731], ["Si", 0.9983, 0.9974, 0.5728], ["Si", 0.1671, 0.3342, 0.5737], ["Si", 0.3379, 0.6708, 0.5746], ["Si", 0.3306, 0.1659, 0.5728], ["Si", 0.503, 0.5055, 0.5744], ["Si", 0.6676, 0.84, 0.5751], ["Si", 0.4965, 0.0034, 0.5725], ["Si", 0.6643, 0.3317, 0.5646], ["Si", 0.8385, 0.6669, 0.5729], ["Si", 0.8367, 0.1731, 0.5727], ["C", 0.1681, 0.6682, 0.56], ["C", 0.331, 0.0006, 0.5585], ["C", 0.1665, 0.168, 0.5594], ["C", 0.3347, 0.5032, 0.5602], ["C", 0.4993, 0.8365, 0.5597], ["C", 0.4989, 0.3353, 0.5594], ["C", 0.6706, 0.6709, 0.5606], ["C", 0.8333, 0.0042, 0.5597], ["C", 0.6662, 0.166, 0.558], ["C", 0.8327, 0.4981, 0.5573], ["C", 0.9993, 0.8321, 0.5581], ["C", 0.0021, 0.3327, 0.5573], ["Si", 0.1686, 0.6681, 0.5189], ["Si", 0.3321, 0.9999, 0.5195], ["Si", 0.1666, 0.1666, 0.5199], ["Si", 0.3343, 0.5012, 0.5203], ["Si", 0.5, 0.8334, 0.5201], ["Si", 0.4986, 0.3335, 0.5189], ["Si", 0.6675, 0.6688, 0.5205], ["Si", 0.8329, 0.0001, 0.5201], ["Si", 0.6661, 0.1652, 0.5184], ["Si", 0.8327, 0.5002, 0.5173], ["Si", 0.9998, 0.8339, 0.5194], ["Si", 0.0007, 0.3318, 0.518], ["C", 0.1667, 0.5, 0.5061], ["C", 0.3333, 0.8333, 0.5061], ["C", 0.1667, 1.0, 0.5061], ["C", 0.3333, 0.3333, 0.5061], ["C", 0.5, 0.6667, 0.5061], ["C", 0.5, 0.1667, 0.5061], ["C", 0.6667, 0.5, 0.5061], ["C", 0.8333, 0.8333, 0.5061], ["C", 0.6667, 1.0, 0.5061], ["C", 0.8333, 0.3333, 0.5061], ["C", 0.0, 0.6667, 0.5061], ["C", 0.0, 0.1667, 0.5061], ["Si", 0.1667, 0.5, 0.4666], ["Si", 0.3333, 0.8333, 0.4666], ["Si", 0.1667, 1.0, 0.4666], ["Si", 0.3333, 0.3333, 0.4666], ["Si", 0.5, 0.6667, 0.4666], ["Si", 0.5, 0.1667, 0.4666], ["Si", 0.6667, 0.5, 0.4666], ["Si", 0.8333, 0.8333, 0.4666], ["Si", 0.6667, 1.0, 0.4666], ["Si", 0.8333, 0.3333, 0.4666], ["Si", 0.0, 0.6667, 0.4666], ["Si", 0.0, 0.1667, 0.4666], ["C", 0.1667, 0.6667, 0.4534], ["C", 0.3333, 0.0, 0.4534], ["C", 0.1667, 0.1667, 0.4534], ["C", 0.3333, 0.5, 0.4534], ["C", 0.5, 0.8333, 0.4534], ["C", 0.5, 0.3333, 0.4534], ["C", 0.6667, 0.6667, 0.4534], ["C", 0.8333, 0.0, 0.4534], ["C", 0.6667, 0.1667, 0.4534], ["C", 0.8333, 0.5, 0.4534], ["C", 0.0, 0.8333, 0.4534], ["C", 0.0, 0.3333, 0.4534], ["Si", 0.1667, 0.6667, 0.414], ["Si", 0.3333, 0.0, 0.414], ["Si", 0.1667, 0.1667, 0.414], ["Si", 0.3333, 0.5, 0.414], ["Si", 0.5, 0.8333, 0.414], ["Si", 0.5, 0.3333, 0.414], ["Si", 0.6667, 0.6667, 0.414], ["Si", 0.8333, 0.0, 0.414], ["Si", 0.6667, 0.1667, 0.414], ["Si", 0.8333, 0.5, 0.414], ["Si", 0.0, 0.8333, 0.414], ["Si", 0.0, 0.3333, 0.414], ["C", 1.0, 0.5, 0.401], ["C", 0.1667, 0.8333, 0.401], ["C", 0.0, 0.0, 0.401], ["C", 0.1667, 0.3333, 0.401], ["C", 0.3333, 0.6667, 0.401], ["C", 0.3333, 0.1667, 0.401], ["C", 0.5, 0.5, 0.401], ["C", 0.6667, 0.8333, 0.401], ["C", 0.5, 1.0, 0.401], ["C", 0.6667, 0.3333, 0.401], ["C", 0.8333, 0.6667, 0.401], ["C", 0.8333, 0.1667, 0.401], ["Si", 1.0, 0.5, 0.3615], ["Si", 0.1667, 0.8333, 0.3615], ["Si", 0.0, 0.0, 0.3615], ["Si", 0.1667, 0.3333, 0.3615], ["Si", 0.3333, 0.6667, 0.3615], ["Si", 0.3333, 0.1667, 0.3615], ["Si", 0.5, 0.5, 0.3615], ["Si", 0.6667, 0.8333, 0.3615], ["Si", 0.5, 1.0, 0.3615], ["Si", 0.6667, 0.3333, 0.3615], ["Si", 0.8333, 0.6667, 0.3615], ["Si", 0.8333, 0.1667, 0.3615], ["C", 0.1667, 0.6667, 0.3484], ["C", 0.3333, 0.0, 0.3484], ["C", 0.1667, 0.1667, 0.3484], ["C", 0.3333, 0.5, 0.3484], ["C", 0.5, 0.8333, 0.3484], ["C", 0.5, 0.3333, 0.3484], ["C", 0.6667, 0.6667, 0.3484], ["C", 0.8333, 0.0, 0.3484], ["C", 0.6667, 0.1667, 0.3484], ["C", 0.8333, 0.5, 0.3484], ["C", 0.0, 0.8333, 0.3484], ["C", 0.0, 0.3333, 0.3484], ["H", 0.1667, 0.6667, 0.3261], ["H", 0.3333, 0.0, 0.3261], ["H", 0.1667, 0.1667, 0.3261], ["H", 0.3333, 0.5, 0.3261], ["H", 0.5, 0.8333, 0.3261], ["H", 0.5, 0.3333, 0.3261], ["H", 0.6667, 0.6667, 0.3261], ["H", 0.8333, 0.0, 0.3261], ["H", 0.6667, 0.1667, 0.3261], ["H", 0.8333, 0.5, 0.3261], ["H", 0.0, 0.8333, 0.3261], ["H", 0.0, 0.3333, 0.3261], ["Si", 0.0009, 0.5017, 0.0104], ["Si", 0.1659, 0.8386, 0.9981], ["Si", 0.0007, 0.0059, 0.9987], ["Si", 0.17, 0.3349, 0.9992], ["Si", 0.3286, 0.6655, 0.9987], ["Si", 0.3405, 0.1734, 0.9985], ["Si", 0.4978, 0.5007, 0.0006], ["Si", 0.6635, 0.8321, 0.9993], ["Si", 0.5013, 0.0036, 0.9995], ["Si", 0.6698, 0.3354, 0.0009], ["Si", 0.8381, 0.6703, 0.9983], ["Si", 0.8321, 0.1706, 0.9992], ["C", 0.1663, 0.6713, 0.0137], ["C", 0.3333, 0.0031, 0.0123], ["C", 0.1704, 0.1696, 0.0124], ["C", 0.3319, 0.5016, 0.0132], ["C", 0.497, 0.8321, 0.0126], ["C", 0.5039, 0.3367, 0.0136], ["C", 0.6685, 0.668, 0.0121], ["C", 0.8314, 0.0023, 0.0123], ["C", 0.6689, 0.1706, 0.0137], ["C", 0.8338, 0.5025, 0.0141], ["C", 0.0003, 0.8381, 0.0124], ["C", 0.0017, 0.3336, 0.0132], ["Si", 0.1681, 0.6691, 0.0534], ["Si", 0.333, 0.0009, 0.0518], ["Si", 0.168, 0.1669, 0.0519], ["Si", 0.3334, 0.5003, 0.0523], ["Si", 0.4997, 0.8329, 0.052], ["Si", 0.5001, 0.3331, 0.0526], ["Si", 0.6673, 0.6676, 0.0519], ["Si", 0.8323, 0.9998, 0.0519], ["Si", 0.6665, 0.1666, 0.0526], ["Si", 0.8322, 0.5006, 0.0537], ["Si", 0.0001, 0.835, 0.0518], ["Si", 0.0003, 0.3318, 0.0534], ["C", 0.1667, 0.5, 0.0655], ["C", 0.3333, 0.8333, 0.0655], ["C", 0.1667, 1.0, 0.0655], ["C", 0.3333, 0.3333, 0.0655], ["C", 0.5, 0.6667, 0.0655], ["C", 0.5, 0.1667, 0.0655], ["C", 0.6667, 0.5, 0.0655], ["C", 0.8333, 0.8333, 0.0655], ["C", 0.6667, 1.0, 0.0655], ["C", 0.8333, 0.3333, 0.0655], ["C", 0.0, 0.6667, 0.0655], ["C", 0.0, 0.1667, 0.0655], ["Si", 0.1667, 0.5, 0.105], ["Si", 0.3333, 0.8333, 0.105], ["Si", 0.1667, 1.0, 0.105], ["Si", 0.3333, 0.3333, 0.105], ["Si", 0.5, 0.6667, 0.105], ["Si", 0.5, 0.1667, 0.105], ["Si", 0.6667, 0.5, 0.105], ["Si", 0.8333, 0.8333, 0.105], ["Si", 0.6667, 1.0, 0.105], ["Si", 0.8333, 0.3333, 0.105], ["Si", 0.0, 0.6667, 0.105], ["Si", 0.0, 0.1667, 0.105], ["C", 0.1667, 0.6667, 0.1182], ["C", 0.3333, 0.0, 0.1182], ["C", 0.1667, 0.1667, 0.1182], ["C", 0.3333, 0.5, 0.1182], ["C", 0.5, 0.8333, 0.1182], ["C", 0.5, 0.3333, 0.1182], ["C", 0.6667, 0.6667, 0.1182], ["C", 0.8333, 0.0, 0.1182], ["C", 0.6667, 0.1667, 0.1182], ["C", 0.8333, 0.5, 0.1182], ["C", 0.0, 0.8333, 0.1182], ["C", 0.0, 0.3333, 0.1182], ["Si", 0.1667, 0.6667, 0.1576], ["Si", 0.3333, 0.0, 0.1576], ["Si", 0.1667, 0.1667, 0.1576], ["Si", 0.3333, 0.5, 0.1576], ["Si", 0.5, 0.8333, 0.1576], ["Si", 0.5, 0.3333, 0.1576], ["Si", 0.6667, 0.6667, 0.1576], ["Si", 0.8333, 0.0, 0.1576], ["Si", 0.6667, 0.1667, 0.1576], ["Si", 0.8333, 0.5, 0.1576], ["Si", 0.0, 0.8333, 0.1576], ["Si", 0.0, 0.3333, 0.1576], ["C", 1.0, 0.5, 0.1706], ["C", 0.1667, 0.8333, 0.1706], ["C", 0.0, 0.0, 0.1706], ["C", 0.1667, 0.3333, 0.1706], ["C", 0.3333, 0.6667, 0.1706], ["C", 0.3333, 0.1667, 0.1706], ["C", 0.5, 0.5, 0.1706], ["C", 0.6667, 0.8333, 0.1706], ["C", 0.5, 1.0, 0.1706], ["C", 0.6667, 0.3333, 0.1706], ["C", 0.8333, 0.6667, 0.1706], ["C", 0.8333, 0.1667, 0.1706], ["Si", 1.0, 0.5, 0.2101], ["Si", 0.1667, 0.8333, 0.2101], ["Si", 0.0, 0.0, 0.2101], ["Si", 0.1667, 0.3333, 0.2101], ["Si", 0.3333, 0.6667, 0.2101], ["Si", 0.3333, 0.1667, 0.2101], ["Si", 0.5, 0.5, 0.2101], ["Si", 0.6667, 0.8333, 0.2101], ["Si", 0.5, 1.0, 0.2101], ["Si", 0.6667, 0.3333, 0.2101], ["Si", 0.8333, 0.6667, 0.2101], ["Si", 0.8333, 0.1667, 0.2101], ["C", 0.1667, 0.6667, 0.2232], ["C", 0.3333, 0.0, 0.2232], ["C", 0.1667, 0.1667, 0.2232], ["C", 0.3333, 0.5, 0.2232], ["C", 0.5, 0.8333, 0.2232], ["C", 0.5, 0.3333, 0.2232], ["C", 0.6667, 0.6667, 0.2232], ["C", 0.8333, 0.0, 0.2232], ["C", 0.6667, 0.1667, 0.2232], ["C", 0.8333, 0.5, 0.2232], ["C", 0.0, 0.8333, 0.2232], ["C", 0.0, 0.3333, 0.2232], ["H", 0.1667, 0.6667, 0.2455], ["H", 0.3333, 0.0, 0.2455], ["H", 0.1667, 0.1667, 0.2455], ["H", 0.3333, 0.5, 0.2455], ["H", 0.5, 0.8333, 0.2455], ["H", 0.5, 0.3333, 0.2455], ["H", 0.6667, 0.6667, 0.2455], ["H", 0.8333, 0.0, 0.2455], ["H", 0.6667, 0.1667, 0.2455], ["H", 0.8333, 0.5, 0.2455], ["H", 0.0, 0.8333, 0.2455], ["H", 0.0, 0.3333, 0.2455], ["Ta", 0.6613, 0.9938, 0.9447], ["O", 0.2808, 0.1682, 0.7909], ["O", 0.0135, 0.7014, 0.8967], ["Ta", 0.8988, 0.1341, 0.8308], ["Ta", 0.702, 0.7548, 0.8409], ["O", 0.3777, 0.9601, 0.7689], ["Ba", 0.3284, 0.9923, 0.9253], ["O", 0.7094, 0.6667, 0.8093], ["Ta", 0.1867, 0.4107, 0.871], ["Ba", 0.6021, 0.6575, 0.7103], ["O", 0.1022, 0.416, 0.6844], ["O", 0.6386, 0.2153, 0.745], ["O", 0.8543, 0.6326, 0.6048], ["O", 0.5813, 0.3981, 0.7693], ["N", 0.5204, 0.2686, 0.9082], ["O", 0.6859, 0.3546, 0.9663], ["O", 0.377, 0.7053, 0.7863], ["Ba", 0.8172, 0.0742, 0.7236], ["O", 0.1266, 0.762, 0.8346], ["Ba", 0.075, 0.8922, 0.7047], ["O", 0.6001, 0.3752, 0.8479], ["O", 0.9791, 0.2067, 0.7975], ["O", 0.0192, 0.034, 0.7502], ["O", 0.2061, 0.4562, 0.8339], ["Ba", 0.4254, 0.4678, 0.8046], ["O", 0.6669, 0.0373, 0.656], ["O", 0.7147, 0.488, 0.7171], ["N", 0.2334, 0.6723, 0.731], ["O", 0.0809, 0.3509, 0.9112], ["Ta", 0.5451, 0.3682, 0.9437], ["Ta", 0.6785, 0.1684, 0.6286], ["O", 0.2013, 0.038, 0.6593], ["O", 0.4837, 0.4869, 0.967], ["O", 0.8713, 0.9424, 0.8352], ["O", 0.9088, 0.6464, 0.7587], ["N", 0.4997, 0.0296, 0.6084], ["O", 0.8384, 0.1839, 0.9652], ["Ba", 0.9504, 0.0769, 0.6454], ["Ba", 0.431, 0.6399, 0.9242], ["O", 0.3611, 0.8917, 0.6535], ["Ba", 0.4235, 0.9123, 0.8261], ["O", 0.5329, 0.7544, 0.8413], ["Ba", 0.9969, 0.8432, 0.793], ["Ta", 0.0492, 0.1836, 0.935], ["O", 0.9998, 0.0226, 0.9651], ["N", 0.6138, 0.5371, 0.9197], ["O", 0.8186, 0.4065, 0.7928], ["Ta", 0.0498, 0.6295, 0.8641], ["O", 0.2396, 0.3815, 0.7594], ["Ba", 0.0932, 0.4852, 0.7851], ["Ba", 0.7023, 0.6453, 0.6423], ["N", 0.3411, 0.1693, 0.7361], ["Ta", 0.5017, 0.8371, 0.6348], ["N", 0.842, 0.2142, 0.6071], ["Ba", 0.524, 0.2543, 0.6892], ["Ba", 0.0405, 0.5703, 0.9425], ["Ta", 0.2881, 0.9882, 0.6301], ["Ta", 0.7718, 0.4555, 0.7505], ["Ba", 0.7758, 0.2227, 0.8923], ["O", 0.34, 0.6861, 0.6092], ["O", 0.8517, 0.9003, 0.693], ["O", 0.2972, 0.6477, 0.966], ["O", 0.146, 0.3339, 0.6065], ["O", 0.1622, 0.8268, 0.9649], ["O", 0.5707, 0.8612, 0.7379], ["O", 0.6556, 0.828, 0.9643], ["N", 0.5205, 0.0156, 0.9651], ["N", 0.7333, 0.1512, 0.8374], ["Ta", 0.4769, 0.183, 0.7661], ["O", 0.1563, 0.3257, 0.9655], ["O", 0.9271, 0.412, 0.7349], ["Ta", 0.7206, 0.3243, 0.8257], ["O", 0.5067, 0.4563, 0.6765], ["O", 0.8575, 0.0612, 0.921], ["O", 0.3336, 0.1612, 0.6067], ["O", 0.017, 0.6337, 0.6853], ["O", 0.7068, 0.3376, 0.645], ["Ta", 0.3924, 0.8028, 0.7537], ["N", 0.367, 0.425, 0.8795], ["O", 0.9909, 0.9796, 0.6056], ["O", 0.1477, 0.1154, 0.9166], ["O", 0.0138, 0.2209, 0.8622], ["N", 0.5605, 0.942, 0.9118], ["O", 0.3708, 0.1988, 0.9645], ["O", 0.7068, 0.6474, 0.8707], ["O", 0.8501, 0.6566, 0.9655], ["Ba", 0.0234, 0.5613, 0.6326], ["O", 0.1965, 0.5949, 0.8811], ["Ta", 0.5501, 0.4318, 0.8844], ["Ta", 0.0731, 0.5334, 0.7084], ["Ta", 0.2044, 0.1928, 0.7576], ["N", 0.1622, 0.8305, 0.6083], ["O", 0.5389, 0.1808, 0.8056], ["O", 0.5025, 0.4985, 0.6075], ["Ba", 0.8618, 0.8033, 0.923], ["Ba", 0.3129, 0.4364, 0.6474], ["N", 0.8898, 0.4531, 0.8528], ["O", 0.4999, 0.7163, 0.6622], ["N", 0.6486, 0.8446, 0.6103]]}, "structure_after_r2scan": {"lattice_angstrom": [[9.228, 5.328, 0.0], [-9.228, 5.328, 0.0], [0.0, 0.0, 47.942]], "sites_fractional": [["Si", 0.9994, 0.4974, 0.5629], ["Si", 0.1611, 0.8342, 0.5725], ["Si", 0.0033, 0.0045, 0.5729], ["Si", 0.1672, 0.3423, 0.5729], ["Si", 0.3387, 0.6692, 0.573], ["Si", 0.3307, 0.1645, 0.5727], ["Si", 0.4999, 0.5011, 0.5744], ["Si", 0.6672, 0.8362, 0.5746], ["Si", 0.4958, 0.0011, 0.5722], ["Si", 0.6648, 0.3319, 0.5642], ["Si", 0.8357, 0.6675, 0.5737], ["Si", 0.8354, 0.1711, 0.5728], ["C", 0.167, 0.6671, 0.5595], ["C", 0.3303, 0.9993, 0.5584], ["C", 0.1695, 0.1736, 0.5594], ["C", 0.3365, 0.504, 0.5591], ["C", 0.5005, 0.8365, 0.5592], ["C", 0.4985, 0.3333, 0.5592], ["C", 0.6679, 0.6676, 0.5605], ["C", 0.8338, 0.0028, 0.5599], ["C", 0.6657, 0.1654, 0.5581], ["C", 0.8324, 0.5, 0.5574], ["C", 0.9978, 0.8338, 0.5586], ["C", 0.9987, 0.3319, 0.557], ["Si", 0.1678, 0.6672, 0.5187], ["Si", 0.3318, 0.9996, 0.5194], ["Si", 0.1672, 0.1677, 0.52], ["Si", 0.3349, 0.5012, 0.5199], ["Si", 0.5002, 0.8333, 0.5199], ["Si", 0.4985, 0.3329, 0.5189], ["Si", 0.667, 0.668, 0.5206], ["Si", 0.833, 0.9999, 0.5203], ["Si", 0.6659, 0.165, 0.5185], ["Si", 0.8327, 0.5003, 0.5174], ["Si", 0.9991, 0.834, 0.5198], ["Si", 0.9999, 0.3317, 0.518], ["C", 0.1667, 0.5, 0.5061], ["C", 0.3333, 0.8333, 0.5061], ["C", 0.1667, 1.0, 0.5061], ["C", 0.3333, 0.3333, 0.5061], ["C", 0.5, 0.6667, 0.5061], ["C", 0.5, 0.1667, 0.5061], ["C", 0.6667, 0.5, 0.5061], ["C", 0.8333, 0.8333, 0.5061], ["C", 0.6667, 1.0, 0.5061], ["C", 0.8333, 0.3333, 0.5061], ["C", 0.0, 0.6667, 0.5061], ["C", 0.0, 0.1667, 0.5061], ["Si", 0.1667, 0.5, 0.4666], ["Si", 0.3333, 0.8333, 0.4666], ["Si", 0.1667, 1.0, 0.4666], ["Si", 0.3333, 0.3333, 0.4666], ["Si", 0.5, 0.6667, 0.4666], ["Si", 0.5, 0.1667, 0.4666], ["Si", 0.6667, 0.5, 0.4666], ["Si", 0.8333, 0.8333, 0.4666], ["Si", 0.6667, 1.0, 0.4666], ["Si", 0.8333, 0.3333, 0.4666], ["Si", 0.0, 0.6667, 0.4666], ["Si", 0.0, 0.1667, 0.4666], ["C", 0.1667, 0.6667, 0.4534], ["C", 0.3333, 0.0, 0.4534], ["C", 0.1667, 0.1667, 0.4534], ["C", 0.3333, 0.5, 0.4534], ["C", 0.5, 0.8333, 0.4534], ["C", 0.5, 0.3333, 0.4534], ["C", 0.6667, 0.6667, 0.4534], ["C", 0.8333, 0.0, 0.4534], ["C", 0.6667, 0.1667, 0.4534], ["C", 0.8333, 0.5, 0.4534], ["C", 0.0, 0.8333, 0.4534], ["C", 0.0, 0.3333, 0.4534], ["Si", 0.1667, 0.6667, 0.414], ["Si", 0.3333, 0.0, 0.414], ["Si", 0.1667, 0.1667, 0.414], ["Si", 0.3333, 0.5, 0.414], ["Si", 0.5, 0.8333, 0.414], ["Si", 0.5, 0.3333, 0.414], ["Si", 0.6667, 0.6667, 0.414], ["Si", 0.8333, 0.0, 0.414], ["Si", 0.6667, 0.1667, 0.414], ["Si", 0.8333, 0.5, 0.414], ["Si", 0.0, 0.8333, 0.414], ["Si", 0.0, 0.3333, 0.414], ["C", 1.0, 0.5, 0.401], ["C", 0.1667, 0.8333, 0.401], ["C", 0.0, 0.0, 0.401], ["C", 0.1667, 0.3333, 0.401], ["C", 0.3333, 0.6667, 0.401], ["C", 0.3333, 0.1667, 0.401], ["C", 0.5, 0.5, 0.401], ["C", 0.6667, 0.8333, 0.401], ["C", 0.5, 1.0, 0.401], ["C", 0.6667, 0.3333, 0.401], ["C", 0.8333, 0.6667, 0.401], ["C", 0.8333, 0.1667, 0.401], ["Si", 1.0, 0.5, 0.3615], ["Si", 0.1667, 0.8333, 0.3615], ["Si", 0.0, 0.0, 0.3615], ["Si", 0.1667, 0.3333, 0.3615], ["Si", 0.3333, 0.6667, 0.3615], ["Si", 0.3333, 0.1667, 0.3615], ["Si", 0.5, 0.5, 0.3615], ["Si", 0.6667, 0.8333, 0.3615], ["Si", 0.5, 1.0, 0.3615], ["Si", 0.6667, 0.3333, 0.3615], ["Si", 0.8333, 0.6667, 0.3615], ["Si", 0.8333, 0.1667, 0.3615], ["C", 0.1667, 0.6667, 0.3484], ["C", 0.3333, 0.0, 0.3484], ["C", 0.1667, 0.1667, 0.3484], ["C", 0.3333, 0.5, 0.3484], ["C", 0.5, 0.8333, 0.3484], ["C", 0.5, 0.3333, 0.3484], ["C", 0.6667, 0.6667, 0.3484], ["C", 0.8333, 0.0, 0.3484], ["C", 0.6667, 0.1667, 0.3484], ["C", 0.8333, 0.5, 0.3484], ["C", 0.0, 0.8333, 0.3484], ["C", 0.0, 0.3333, 0.3484], ["H", 0.1667, 0.6667, 0.3261], ["H", 0.3333, 0.0, 0.3261], ["H", 0.1667, 0.1667, 0.3261], ["H", 0.3333, 0.5, 0.3261], ["H", 0.5, 0.8333, 0.3261], ["H", 0.5, 0.3333, 0.3261], ["H", 0.6667, 0.6667, 0.3261], ["H", 0.8333, 0.0, 0.3261], ["H", 0.6667, 0.1667, 0.3261], ["H", 0.8333, 0.5, 0.3261], ["H", 0.0, 0.8333, 0.3261], ["H", 0.0, 0.3333, 0.3261], ["Si", 0.0007, 0.4997, 0.0105], ["Si", 0.1643, 0.8349, 0.998], ["Si", 0.0004, 0.002, 0.9991], ["Si", 0.1696, 0.3323, 0.9991], ["Si", 0.3293, 0.6632, 0.9984], ["Si", 0.3398, 0.1701, 0.9987], ["Si", 0.4979, 0.4981, 0.0001], ["Si", 0.6631, 0.8286, 0.9995], ["Si", 0.5018, 0.0006, 0.9992], ["Si", 0.6704, 0.3334, 0.0011], ["Si", 0.8371, 0.6678, 0.9986], ["Si", 0.8309, 0.1671, 0.999], ["C", 0.1667, 0.6689, 0.0134], ["C", 0.3332, 0.0001, 0.0119], ["C", 0.17, 0.1673, 0.0123], ["C", 0.3321, 0.4993, 0.0128], ["C", 0.4972, 0.8299, 0.0125], ["C", 0.5037, 0.3347, 0.0134], ["C", 0.6675, 0.6651, 0.0122], ["C", 0.8311, 0.9996, 0.0121], ["C", 0.6682, 0.1679, 0.0135], ["C", 0.8339, 0.5006, 0.0142], ["C", 0.9999, 0.8354, 0.0125], ["C", 0.001, 0.3313, 0.0129], ["Si", 0.1679, 0.6685, 0.0533], ["Si", 0.3328, 0.0002, 0.0516], ["Si", 0.1681, 0.1666, 0.0518], ["Si", 0.3336, 0.4998, 0.0521], ["Si", 0.4995, 0.8322, 0.0518], ["Si", 0.5001, 0.3328, 0.0524], ["Si", 0.667, 0.667, 0.0519], ["Si", 0.832, 0.9992, 0.0518], ["Si", 0.6663, 0.166, 0.0524], ["Si", 0.8323, 0.5003, 0.0538], ["Si", 0.0, 0.8345, 0.0518], ["Si", 0.0, 0.3316, 0.0534], ["C", 0.1667, 0.5, 0.0655], ["C", 0.3333, 0.8333, 0.0655], ["C", 0.1667, 1.0, 0.0655], ["C", 0.3333, 0.3333, 0.0655], ["C", 0.5, 0.6667, 0.0655], ["C", 0.5, 0.1667, 0.0655], ["C", 0.6667, 0.5, 0.0655], ["C", 0.8333, 0.8333, 0.0655], ["C", 0.6667, 1.0, 0.0655], ["C", 0.8333, 0.3333, 0.0655], ["C", 0.0, 0.6667, 0.0655], ["C", 0.0, 0.1667, 0.0655], ["Si", 0.1667, 0.5, 0.105], ["Si", 0.3333, 0.8333, 0.105], ["Si", 0.1667, 1.0, 0.105], ["Si", 0.3333, 0.3333, 0.105], ["Si", 0.5, 0.6667, 0.105], ["Si", 0.5, 0.1667, 0.105], ["Si", 0.6667, 0.5, 0.105], ["Si", 0.8333, 0.8333, 0.105], ["Si", 0.6667, 1.0, 0.105], ["Si", 0.8333, 0.3333, 0.105], ["Si", 0.0, 0.6667, 0.105], ["Si", 0.0, 0.1667, 0.105], ["C", 0.1667, 0.6667, 0.1182], ["C", 0.3333, 0.0, 0.1182], ["C", 0.1667, 0.1667, 0.1182], ["C", 0.3333, 0.5, 0.1182], ["C", 0.5, 0.8333, 0.1182], ["C", 0.5, 0.3333, 0.1182], ["C", 0.6667, 0.6667, 0.1182], ["C", 0.8333, 0.0, 0.1182], ["C", 0.6667, 0.1667, 0.1182], ["C", 0.8333, 0.5, 0.1182], ["C", 0.0, 0.8333, 0.1182], ["C", 0.0, 0.3333, 0.1182], ["Si", 0.1667, 0.6667, 0.1576], ["Si", 0.3333, 0.0, 0.1576], ["Si", 0.1667, 0.1667, 0.1576], ["Si", 0.3333, 0.5, 0.1576], ["Si", 0.5, 0.8333, 0.1576], ["Si", 0.5, 0.3333, 0.1576], ["Si", 0.6667, 0.6667, 0.1576], ["Si", 0.8333, 0.0, 0.1576], ["Si", 0.6667, 0.1667, 0.1576], ["Si", 0.8333, 0.5, 0.1576], ["Si", 0.0, 0.8333, 0.1576], ["Si", 0.0, 0.3333, 0.1576], ["C", 1.0, 0.5, 0.1706], ["C", 0.1667, 0.8333, 0.1706], ["C", 0.0, 0.0, 0.1706], ["C", 0.1667, 0.3333, 0.1706], ["C", 0.3333, 0.6667, 0.1706], ["C", 0.3333, 0.1667, 0.1706], ["C", 0.5, 0.5, 0.1706], ["C", 0.6667, 0.8333, 0.1706], ["C", 0.5, 1.0, 0.1706], ["C", 0.6667, 0.3333, 0.1706], ["C", 0.8333, 0.6667, 0.1706], ["C", 0.8333, 0.1667, 0.1706], ["Si", 1.0, 0.5, 0.2101], ["Si", 0.1667, 0.8333, 0.2101], ["Si", 0.0, 0.0, 0.2101], ["Si", 0.1667, 0.3333, 0.2101], ["Si", 0.3333, 0.6667, 0.2101], ["Si", 0.3333, 0.1667, 0.2101], ["Si", 0.5, 0.5, 0.2101], ["Si", 0.6667, 0.8333, 0.2101], ["Si", 0.5, 1.0, 0.2101], ["Si", 0.6667, 0.3333, 0.2101], ["Si", 0.8333, 0.6667, 0.2101], ["Si", 0.8333, 0.1667, 0.2101], ["C", 0.1667, 0.6667, 0.2232], ["C", 0.3333, 0.0, 0.2232], ["C", 0.1667, 0.1667, 0.2232], ["C", 0.3333, 0.5, 0.2232], ["C", 0.5, 0.8333, 0.2232], ["C", 0.5, 0.3333, 0.2232], ["C", 0.6667, 0.6667, 0.2232], ["C", 0.8333, 0.0, 0.2232], ["C", 0.6667, 0.1667, 0.2232], ["C", 0.8333, 0.5, 0.2232], ["C", 0.0, 0.8333, 0.2232], ["C", 0.0, 0.3333, 0.2232], ["H", 0.1667, 0.6667, 0.2455], ["H", 0.3333, 0.0, 0.2455], ["H", 0.1667, 0.1667, 0.2455], ["H", 0.3333, 0.5, 0.2455], ["H", 0.5, 0.8333, 0.2455], ["H", 0.5, 0.3333, 0.2455], ["H", 0.6667, 0.6667, 0.2455], ["H", 0.8333, 0.0, 0.2455], ["H", 0.6667, 0.1667, 0.2455], ["H", 0.8333, 0.5, 0.2455], ["H", 0.0, 0.8333, 0.2455], ["H", 0.0, 0.3333, 0.2455], ["Ta", 0.6628, 0.9851, 0.9448], ["O", 0.2956, 0.1588, 0.794], ["O", 0.021, 0.6674, 0.8977], ["Ta", 0.9485, 0.1227, 0.8297], ["Ta", 0.716, 0.732, 0.8394], ["O", 0.3708, 0.9299, 0.7723], ["Ba", 0.3303, 0.9778, 0.926], ["O", 0.7218, 0.6364, 0.8089], ["Ta", 0.1881, 0.3743, 0.8711], ["Ba", 0.5365, 0.5873, 0.7101], ["O", 0.115, 0.4162, 0.6822], ["O", 0.6204, 0.1853, 0.7456], ["O", 0.847, 0.6355, 0.6059], ["O", 0.573, 0.3725, 0.7691], ["N", 0.5229, 0.2517, 0.9099], ["O", 0.6894, 0.3504, 0.9665], ["O", 0.3502, 0.661, 0.7867], ["Ba", 0.7998, 0.019, 0.7265], ["O", 0.1409, 0.7479, 0.8357], ["Ba", 0.0544, 0.8507, 0.7084], ["O", 0.6269, 0.3373, 0.8526], ["O", 0.0307, 0.1653, 0.7944], ["O", 0.009, 0.9891, 0.7515], ["O", 0.1747, 0.3786, 0.8323], ["Ba", 0.425, 0.4509, 0.8053], ["O", 0.6505, 0.9988, 0.6567], ["O", 0.6889, 0.4496, 0.7152], ["N", 0.2121, 0.6503, 0.7315], ["O", 0.0859, 0.3389, 0.9106], ["Ta", 0.5449, 0.3576, 0.9442], ["Ta", 0.6712, 0.1414, 0.6301], ["O", 0.2142, 0.0236, 0.6605], ["O", 0.4856, 0.483, 0.9663], ["O", 0.8861, 0.9201, 0.8328], ["O", 0.9015, 0.6168, 0.7534], ["N", 0.4979, 0.0208, 0.6083], ["O", 0.8369, 0.1764, 0.9647], ["Ba", 0.8835, 0.9722, 0.6463], ["Ba", 0.429, 0.6242, 0.9236], ["O", 0.3483, 0.8542, 0.6511], ["Ba", 0.4323, 0.8844, 0.8263], ["O", 0.5402, 0.7191, 0.8375], ["Ba", 0.0009, 0.794, 0.7921], ["Ta", 0.0519, 0.1717, 0.9356], ["O", 0.001, 0.0149, 0.9654], ["N", 0.6156, 0.5238, 0.9187], ["O", 0.8188, 0.392, 0.7914], ["Ta", 0.0666, 0.6083, 0.864], ["O", 0.2319, 0.3473, 0.7554], ["Ba", 0.0809, 0.4384, 0.7823], ["Ba", 0.6769, 0.55, 0.6468], ["N", 0.3187, 0.1266, 0.7402], ["Ta", 0.4977, 0.8043, 0.6354], ["N", 0.8343, 0.2036, 0.6075], ["Ba", 0.491, 0.1918, 0.6934], ["Ba", 0.0354, 0.5528, 0.9451], ["Ta", 0.292, 0.9742, 0.6296], ["Ta", 0.7557, 0.4222, 0.748], ["Ba", 0.7845, 0.1974, 0.8899], ["O", 0.3427, 0.6813, 0.6073], ["O", 0.8286, 0.8505, 0.6954], ["O", 0.2998, 0.6464, 0.9654], ["O", 0.1498, 0.3715, 0.6048], ["O", 0.156, 0.8182, 0.9647], ["O", 0.5475, 0.8172, 0.7391], ["O", 0.6554, 0.8202, 0.9643], ["N", 0.5209, 0.0066, 0.9645], ["N", 0.7807, 0.1389, 0.8321], ["Ta", 0.463, 0.1573, 0.7688], ["O", 0.1544, 0.3212, 0.9652], ["O", 0.91, 0.3729, 0.7326], ["Ta", 0.7366, 0.2975, 0.8247], ["O", 0.458, 0.3849, 0.6779], ["O", 0.861, 0.0484, 0.9214], ["O", 0.335, 0.1519, 0.6067], ["O", 0.9977, 0.6016, 0.684], ["O", 0.6705, 0.2943, 0.6478], ["Ta", 0.3724, 0.7698, 0.7551], ["N", 0.3741, 0.398, 0.8765], ["O", 0.0191, 0.0121, 0.6057], ["O", 0.1525, 0.1054, 0.9173], ["O", 0.0241, 0.171, 0.8666], ["N", 0.5668, 0.9309, 0.9111], ["O", 0.3698, 0.1926, 0.9646], ["O", 0.7172, 0.6226, 0.8691], ["O", 0.8464, 0.651, 0.9657], ["Ba", 0.08, 0.5659, 0.6331], ["O", 0.2192, 0.5733, 0.8765], ["Ta", 0.5585, 0.4104, 0.8844], ["Ta", 0.0591, 0.5073, 0.7075], ["Ta", 0.1849, 0.1577, 0.7623], ["N", 0.1594, 0.8245, 0.6077], ["O", 0.5519, 0.1556, 0.8074], ["O", 0.4902, 0.4788, 0.6074], ["Ba", 0.8729, 0.7918, 0.9231], ["Ba", 0.2682, 0.3177, 0.6442], ["N", 0.9171, 0.4331, 0.85], ["O", 0.4974, 0.6771, 0.6605], ["N", 0.6494, 0.8345, 0.6099]]}, "definitions": "The barrier for holes is the channel's valence edge less the insulator's, and that for electrons is the insulator's conduction edge less the channel's. By our own rule, the glass's valence edge passes over one filled level for every 20 anions, which in oxides usually puts it 0.2 to 0.7 eV under the highest, and with nitrogen can put it further. Its conduction edge passes over up to as many empty levels that are spread over fewer than ten atoms.", "run_times": ["r²SCAN and HSE06 on the channel's crystal (8 atoms): 8 s on 16 vCPUs (Intel Xeon).", "melt, quench and vibrations of the glass with PET-MAD, 6 runs (93 atoms): 773 to 3,819 s each on 4 vCPUs (AMD EPYC, Intel Xeon).", "r²SCAN relaxation of the glass in the DFT code, 6 runs (93 atoms): 289 to 1,192 s each on 16 vCPUs (Intel Xeon).", "levels of the glass in the DFT code, once with HSE06 and twice with dielectric-dependent PBE0, 6 runs (93 atoms): 392 to 737 s each on 16 vCPUs (Intel Xeon).", "melt and quench of the insulator on the channel with PET-MAD, 10 runs (267 atoms): 1,171 to 1,638 s each on 16 vCPUs (AMD EPYC).", "r²SCAN relaxation of the stack in the DFT code, 10 runs (363 atoms): 217 to 881 s each on 16 vCPUs (Intel Xeon)."]}